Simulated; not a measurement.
{"formula": "LiSc3Ru2", "space_group": "P4/mmm", "property": "Bader charges", "method": {"name": "r²SCAN, with Bader's analysis of the density", "program": "our DFT code", "known_error": "In our tests on over 100 crystals, our DFT code's and VASP's mean charges of an element differed by 0.01 e in the median, and by about 0.3 e at most, in perchlorates, where our DFT code's match a calculation with all the electrons."}, "notes": ["Sites are numbered by element in the order of the structure's list, and are given only where an element's atoms differ by 0.05 e or more.", "A Bader charge is not an oxidation state: in a salt it's usually smaller, and in an alloy it also counts how the atoms share the space.", "Our own script averages the atoms' charges, and gives any maximum of the density on a bond between two like atoms of a non-metal or metalloid to those atoms.", "Electrons between the atoms, as in an electride, count as an atom's unless the density has a maximum there."], "values": {"mean_charges_e": {"Li": 0.83, "Sc": 1.12, "Ru": -2.1}, "charges_of_unlike_sites_e": {"Sc1": 1.51, "Sc2": 0.93}, "mean_basin_volumes_Å3": {"Li": 4.4, "Sc": 16.8, "Ru": 29.0}}, "structure": {"cell": {"a": 3.223, "c": 10.838}, "sites": [["Li", "1a", 0, 0, 0], ["Sc", "1d", 0.5, 0.5, 0.5], ["Sc", "2h", 0.5, 0.5, 0.2155], ["Ru", "2g", 0, 0, 0.3467]], "relaxed_in": "r²SCAN", "starting_structure": "a calculated one from the Open Quantum Materials Database"}, "ground_state": {"method": "r²SCAN", "program": "our DFT code", "energy_above_hull_meV_per_atom": 18, "magnetic_order": "none"}, "run_times": {"this_property": ["Our DFT code, r²SCAN single point with Bader charges (6 atoms, 726 k-points): 24 s on 4 vCPUs (Intel Xeon)."]}}